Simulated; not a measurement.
{"formula": "AuInSnSe3", "space_group": "Cmcm", "property": "Bader charges", "method": {"name": "r²SCAN+rVV10, with Bader's analysis of the density", "program": "our DFT code", "known_error": "In our tests on over 100 crystals, our DFT code's and VASP's mean charges of an element differed by 0.01 e in the median, and by about 0.3 e at most, in perchlorates, where our DFT code's match a calculation with all the electrons."}, "notes": ["Sites are numbered by element in the order of the structure's list, and are given only where an element's atoms differ by 0.05 e or more.", "A Bader charge is not an oxidation state: in a salt it's usually smaller, and in an alloy it also counts how the atoms share the space.", "Our own script averages the atoms' charges, and gives any maximum of the density on a bond between two like atoms of a non-metal or metalloid to those atoms.", "The values leave out spin–orbit coupling."], "caution": "The crystal's structure or ground state is in some doubt; see the notes after the results.", "values": {"mean_charges_e": {"Au": -0.13, "In": 1.24, "Sn": 1.01, "Se": -0.71}, "charges_of_unlike_sites_e": {"Se1": -0.83, "Se2": -0.64}, "mean_basin_volumes_Å3": {"Au": 25.6, "In": 16.7, "Sn": 22.0, "Se": 28.7}}, "structure": {"cell": {"a": 3.977, "b": 14.093, "c": 10.732}, "sites": [["Au", "4c", 0, 0.339, 0.25], ["In", "4a", 0, 0, 0], ["Sn", "4c", 0, 0.6898, 0.25], ["Se", "4c", 0, 0.0508, 0.25], ["Se", "8f", 0, 0.3671, 0.0232]], "relaxed_in": "r²SCAN+rVV10", "starting_structure": "a calculated one from the Open Quantum Materials Database"}, "ground_state": {"method": "r²SCAN+rVV10", "program": "our DFT code", "energy_above_hull_meV_per_atom": 29, "magnetic_order": "none"}, "notes_on_the_results": {"notes": ["The remaining notes are on the crystal's structure and ground state.", "In r²SCAN+rVV10, a gap as narrow as this crystal's is often half the real one, or less."]}, "run_times": {"this_property": ["Our DFT code, r²SCAN+rVV10 single point with Bader charges (12 atoms, 144 k-points): 39 s on 4 vCPUs (AMD EPYC)."]}}